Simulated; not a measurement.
{"fragment": "H2", "formula": "H2", "covered_by": "N(CH3)2*, 5 in the cell, or 3.6 a nm²", "face": "Al₃Ti(110)", "about": "Part of a network of reactions for the thermal atomic layer deposition of Al3Ti on itself. The slab was cut from the crystal at rev-vdW-DF2's lattice (a = 3.833, c = 8.610 Å), and is 8.1 Å thick, with its lowest 57% of atoms held and Al outermost. In rev-vdW-DF2 it had the lowest surface energy of 23 endings of 9 low-index faces that aren't polar, each in its smallest cell, at chemical potentials midway between those of the film's equilibria with its two neighbouring solids. In rev-vdW-DF2's tests of this slab with Cl, CO and an adatom, a finer k-mesh than the energies' moved an energy of adsorption by up to 0.03 eV (1.9%), a wider cell (where the site was the same) by 0.007 eV (0.5%), and more held layers by 0.07 eV (4.5%), where the percentages are of those energies' mean size.", "method": "Plane-wave PAW DFT in our DFT code. rev-vdW-DF2 made the structures and vibrations, from starts that learned potentials proposed, and r²SCAN+rVV10, optB88-vdW and RPBE are single points on those structures. optB88-vdW is close kin to rev-vdW-DF2, so their agreement shows little. RPBE has no dispersion, so it binds large fragments too weakly, to the slab and to each other. A star marks what is adsorbed. Energies are electronic, with no zero-point energy unless they say so. PET-MAD ran with D3 dispersion. The slab is Al66Ti18, with its lowest 48 atoms held, in a cell of 1.40 nm² by 27.5 Å, with a dipole correction. Its k-mesh is 2×2 shifted for structures and 3×3 shifted for energies, which are extrapolated from a Gaussian smearing of 0.2 eV. Each energy had a search for lower electronic states. rev-vdW-DF2's also tested for a magnet, and the other methods have spin only where it found one. In a bond or a structure the slab's atoms are marked (s) and the layer's (l), and z is from the slab's highest atom under the layer alone. Atoms count as bonded within 1.22 times the sum of their covalent radii plus 0.1 Å, and hollows of different stacking aren't told apart. Wavenumbers are with the slab held still, so by the reduced mass the stretch of a bond to one of its atoms is too low, by up to about half where that atom is much the lighter. The layer is held still too, so the stretch of a heavy atom's bond to one of its light atoms can be several times too low. The layer's copies are spectators, and whatever the equation names is added to them. Every structure has that same count, which stay whole on the slab but are arranged anew, and its energy is taken against the layer alone, as its own search arranged it, which needn't be the lowest way. What is added can squeeze the spectators into the rest of a small cell, which can cost more than on a wide face at this coverage. Only a metal atom that is added, bare or in a complex, may bond to spectators, and not if one of its ligands is their like. Any other bond to one counts as another species, and so as another step. Whether such a layer would form, or last at a process's temperature, isn't tested here.", "the_layer_alone_in_rev-vdW-DF2": {"copies_by_their_bonds": {"N to 2 Al": 5}}, "known_errors": ["Against 9 binding energies of H, O and small molecules on Ru, Rh and Ir, derived from measurements, the mean absolute error was 0.33 eV (29% of the mean size) in rev-vdW-DF2, 0.49 (43%) in r²SCAN+rVV10, 0.33 (29%) in optB88-vdW and 0.29 (25%) in RPBE. In rev-vdW-DF2, all of them were too strong. RPBE's error is mostly that of NH₃ and two alkanes, which it binds too weakly or not at all. In rev-vdW-DF2, 7 differences between them of over 0.2 eV (0.61 on average) were 25% off, and 100% had the right sign. So rev-vdW-DF2 missed our pass mark (0.2 eV and 25%, with differences under 50% off and 85% right in sign). Trends between faces are barely tested. No measured case had a halogen, a precursor or a large ligand, or was on Mo or a compound.", "That check is of clean faces. Among spectators only two values were checked, water's binding among O on Ru and CO's barrier to burning among O on Rh (with 0.44 of a layer, against the measured 0.5), and the mean absolute error was 0.18 eV (20% of the mean size) in rev-vdW-DF2, 0.33 (37%) in r²SCAN+rVV10, 0.18 (21%) in optB88-vdW and 0.27 (30%) in RPBE. These are too few for a pass.", "A lower arrangement may exist. A fragment that is no step's reactant has seldom had such a start.", "Of 161 random states and tops on covered faces, a search twice as long from another seed found one lower by over 0.1 eV for 29 (18%), by 1.12 eV at most, and only a higher one for 25. It found one for 1 of the 2 that had none.", "In 14 random cases with no spin in the narrower cells, VASP's r²SCAN+rVV10 gave the saddles' heights over their two ends within 0.008 eV of this program's on average (1.0% of their mean size), and 0.04 eV at worst."], "search": "The learned potential PET-MAD relaxed 56 starts, and then 32 changes to the lowest. The starts brought the free molecule down onto the layer or into a hole in it, or took its poses from the clean face, so a lower form may lie behind a barrier. Another learned potential relaxed the lowest again. DFT relaxed 5 of the proposed structures.", "reaction": "H2(g) → H2*", "its_energy_eV": {"covered": {"rev-vdW-DF2": -0.08, "r²SCAN+rVV10": -0.07, "optB88-vdW": -0.1, "RPBE": 0.01, "range": "0.11 eV, of values near zero (0.03 eV without RPBE)", "signs": "too near zero to tell"}, "clean": {"rev-vdW-DF2": -0.05, "r²SCAN+rVV10": -0.05, "optB88-vdW": -0.06, "RPBE": 0.01}}, "rise_from_the_clean_face_eV": {"rev-vdW-DF2": -0.02, "r²SCAN+rVV10": -0.02, "optB88-vdW": -0.03, "RPBE": 0.0, "range": "0.03 eV, of values near zero (0.01 eV without RPBE)", "signs": "too near zero to tell"}, "in_rev-vdW-DF2": {"bonded": "it lies clear of the slab", "bonded_on_the_clean_face": "no bond to the slab", "bonds_to_the_slab_Å": "none, and the nearest contact is 3.44 Å", "own_bonds_Å": {"H1–H2": 0.75}, "bader_charge_e": -0.01, "bader_charges_e": {"H1": -0.02, "H2": 0.0}, "work_function_eV": {"the_layer_alone": 3.06, "with_it": 3.06}, "wavenumbers_cm-1": "63 111 147 179 212 4244", "to_the_nearest_spectators_Å": ["H2–H(l) 2.86", "H2–H(l) 2.87", "H1–H(l) 3.19"], "structure_Å": "H1 0.00 0.00 4.03; H2 0.19 -0.04 3.31; H(l) -0.85 -2.16 1.70; H(l) -0.82 2.07 1.65; H(l) -2.79 1.14 2.99"}, "run_times": ["a search for a fragment's layers with the learned potential PET-MAD (174 atoms): 5,195 s on 16 vCPUs (AMD EPYC).", "anneals by molecular dynamics, and relaxations with a learned potential, and not DFT (129 atoms): 114 s on one shared H100.", "relaxations with a learned potential, and not DFT, 2 runs (129 to 131 atoms): 1 to 2 s each on one shared H100.", "rev-vdW-DF2 relaxation of a slab in our DFT code, 9 runs (129 to 131 atoms): 82 to 212 s each on 16 vCPUs (AMD EPYC, Intel Xeon).", "rev-vdW-DF2 single point on a slab in our DFT code, with a search for lower electronic states, 4 runs (129 to 131 atoms): 27 to 788 s each on 16 vCPUs (AMD EPYC, Intel Xeon).", "a search for a fragment's poses with the learned potential PET-MAD (86 atoms): 191 s on 16 vCPUs (Intel Xeon).", "a search for a fragment's poses among spectators with the learned potential PET-MAD (131 atoms): 481 s on 16 vCPUs (Intel Xeon).", "r²SCAN+rVV10 single point on a slab in our DFT code, with a search for lower electronic states, 2 runs (129 to 131 atoms): 137 to 145 s each on 16 vCPUs (AMD EPYC).", "optB88-vdW single point on a slab in our DFT code, with a search for lower electronic states, 2 runs (129 to 131 atoms): 49 to 68 s each on 16 vCPUs (AMD EPYC, Intel Xeon).", "RPBE single point on a slab in our DFT code, with a search for lower electronic states, 2 runs (129 to 131 atoms): 51 to 53 s each on 16 vCPUs (AMD EPYC, Intel Xeon).", "rev-vdW-DF2 force constants of an adsorbate by finite differences in our DFT code (131 atoms): 228 s on 16 vCPUs (AMD EPYC)."]}